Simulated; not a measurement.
{"formula": "K6InF12", "space_group": "R-3", "property": "band gap", "method": {"name": "HSE06, without phonons or spin–orbit coupling", "program": "dft", "known_error": "We have no test on such magnets, and in our tests on 44 magnetic insulators of 3d metals HSE06 missed the measured gap by 0.7 eV on average."}, "notes": ["HSE06 with spin–orbit coupling isn't set up here for magnets.", "Spin–orbit coupling, which is left out, may change this gap.", "Coordinates of k are in the reciprocal axes of the conventional cell.", "The remaining notes are on the crystal's structure and ground state.", "r²SCAN can choose the wrong magnetic order, or give one to a crystal that really has none."], "caution": "The crystal's structure or ground state is in some doubt; see the notes after the results.", "values": {"band_gap_eV": 3.48, "gap_type": "direct", "valence_top_at": "zone-boundary point k = (0, 1, 0.5)", "conduction_bottom_at": "zone-boundary point k = (0, 1, 0.5)", "least_direct_gap_eV": 3.48, "band_gap_with_spin_orbit_eV": null, "sizes_of_the_largest_moments_within_atomic_spheres_μB": {"F": 0.48}}, "structure": {"cell": {"a": 11.059, "c": 10.243}, "sites": [["K", "18f", 0.0576, 0.4818, 0.3231], ["In", "3a", 0, 0, 0], ["F", "18f", 0.0385, 0.1757, 0.8914], ["F", "18f", 0.0697, 0.4928, 0.0546]], "relaxed_in": "r²SCAN", "starting_structure": "a calculated one from the Alexandria database"}, "ground_state": {"method": "r²SCAN", "program": "dft", "energy_above_hull_meV_per_atom": 36, "band_gap_eV": 1.71, "magnetic_order": "ferromagnetic", "kind_of_order_is_decided_in_this_method": false}, "notes_on_the_results": {"notes": ["Both edges belong to the minority spin.", "The valence bands are as high at the zone-boundary point k = (0.5, 0.5, 0), to within 0.01 eV.", "The remaining notes are on the crystal's structure and ground state.", "The magnetic order is undecided, since the lowest states are too close to rank with confidence."]}, "run_times": {"this_property": ["HSE06 single point with band energies (19 atoms, 3×3×3 k-mesh, bands at 3 k-points, spin-polarised): 40 s on 16 vCPUs (AMD EPYC)."]}}